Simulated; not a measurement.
{"formula": "BiSc4Te3", "space_group": "I4/mmm", "property": "optical response and colour of a metal", "method": {"name": "r²SCAN+rVV10", "program": "dft", "known_error": "In our tests on 21 metals, its reflectance near 633 nm missed the measured one by 4 percentage points in the median, but by 19 to 28 in copper, TiN and AuAl₂, and in an earlier test by 38 in VN."}, "notes": ["The spectrum is that of independent particles, without local fields or spin–orbit coupling. The free electrons' damping isn't calculated, but taken as 0.1 eV. The transitions between bands are smeared by 0.1 eV, and their lifetimes, which would smooth peaks and dips, are left out.", "A reflectance is a flat surface's at normal incidence, and the colour is that of its mirror reflection in daylight. They and ε are means over polarisations. The film is free-standing and has that mean ε, and the sunlight is AM1.5G. The sphere is far smaller than the wavelength, and a value for a range is a mean over photon energy. The dip is the lowest clear local minimum from 390 to 750 nm, and its place is only rough.", "The lowest plasmon is taken as the first energy at which ε₁ rises through zero with an ε₂ under 2, or under 5 if that zero is sharp. The strongest peak of energy loss can lie far higher. Over 8 eV ε₁ often grazes zero, so the plasmon can be many eV wide, and another zero could have counted. Its energy hasn't been tested against measurement."], "structure": {"cell": {"a": 5.891, "c": 11.777}, "sites": [["Bi", "2a", 0, 0, 0], ["Sc", "4c", 0, 0.5, 0], ["Sc", "4e", 0, 0, 0.2509], ["Te", "2b", 0, 0, 0.5], ["Te", "4d", 0, 0.5, 0.25]], "relaxed_in": "r²SCAN+rVV10", "starting_structure": "a calculated one from the Alexandria database"}, "values": {"unscreened_plasma_energy_of_free_electrons_eV": 4.17, "least_unscreened_plasma_energy_over_polarisations_eV": 3.4, "polarisation_of_plasmon_and_onset": "across c", "lowest_plasmon_eV": 16.75, "interband_onset_eV": null, "reflectance_percent": {"450 nm": 34, "550 nm": 28, "633 nm": 27, "650 nm": 27}, "permittivity_at_633_nm": {"ε1": 4.0, "ε2": 6.2}, "dip_in_reflectance": {"wavelength_nm": 600, "reflectance_percent": 27}, "interband_ε2": {"0.5 eV": 11, "0.75 eV": 4.8, "1 eV": 3.9, "1.25 eV": 4.4, "1.5 eV": 5.2, "2 eV": 5.8, "3 eV": 8.5, "5 eV": 8.5}, "colour_CIELAB": {"L*": 60, "a*": 1, "b*": -7, "C*": 7}, "sunlight_absorbed_by_an_opaque_piece_percent": 57, "daylight_through_a_10_nm_film_percent": 52, "width_of_hyperbolic_range_eV": 0.0, "absorption_of_a_small_sphere_in_water_um2_per_um3": {"400 to 700 nm": 14, "700 to 1350 nm": 16}, "mean_interband_ε2_from_800_to_2500_nm": 5.1}, "ground_state": {"method": "r²SCAN+rVV10", "program": "dft", "energy_above_hull_meV_per_atom": 56, "magnetic_order": "none"}, "notes_on_the_results": {"notes": ["The free electrons' plasma energy is 4.17 eV (4.5 across c and 3.4 along c). The plasmon is given for light polarised across c, where the crystal conducts best. That polarisation's ε₁ first rises through zero at 1.41 eV, but with an ε₂ of 5.6 that is too damped to count as a plasmon. The lowest zero that is sharp, or has little loss, is the plasmon at 16.75 eV.", "Up to 8 eV, the mean ε₂ of the transitions between bands has local peaks of 11 at 4.1 eV and 9.3 at 6.8 eV. For light polarised across c, the ε₂ of the transitions between bands is already over 1 at 0.3 eV, the lowest energy that is looked at, so no onset is given. A clear window, in which it stays under 1 just above the plasmon, is looked for only where the plasmon lies under 5 eV.", "Between 0.5 and 5 eV, a small sphere of it in water absorbs with its most prominent peak at 1.26 eV, where its cross-section for each volume is 25 μm² per μm³ and ε is −3.4 + 5.1i for the polarisation that absorbs most. By 5 eV that cross-section has risen further, to 48. The sphere's plasmon needs ε₁ near −3.5 and a small ε₂.", "From 5.57 eV to 5.85 eV, ε₁ is negative for one polarisation and positive for another, and that is the widest of several such stretches. But to count as hyperbolic it has to be larger in size than ε₂ in both, and no such range is 0.05 eV wide. Within that stretch it comes nearest at 5.68 eV, where ε is 0.78 + 7.8i across c and −0.65 + 7.6i along c."]}, "run_times": {"this_property": ["r²SCAN+rVV10 single point with independent-particle optics (8 atoms, 288 k-points, 77 empty bands): 36 min on 4 vCPUs (AMD EPYC)."]}}